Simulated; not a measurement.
{"property": "adsorption energy", "adsorbate": "CH4", "adsorbate_name": "methane", "adsorbate_formula": "CH4", "surface": "bare RuAl(110)", "series": ["Adsorption of the hydrides of C, N, O and F on bare RuAl(110), changing the element", "Adsorption of the fluoromethanes on bare RuAl(110), changing the number of F", "Adsorption of CHx on bare RuAl(110), changing the number of H", "Adsorption of compounds of C on bare RuAl(110), changing the ligands", "Adsorption of the compounds MH4 on bare RuAl(110), changing the central atom M", "Adsorption of CH4 on bare silicides and aluminides, changing the compound"], "definition": "The energy of the slab with one adsorbate, less those of the relaxed clean slab and the free adsorbate, so that a negative one means binding. It has no zero-point, thermal or spin–orbit term.", "method": "Plane-wave PAW DFT, with a dipole correction and Gaussian smearing of 0.2 eV, extrapolated to none. r²SCAN+rVV10 relaxed the slabs at a cutoff of 570 eV with a shifted 2×2 mesh, and their energies are single points with a Γ-centred 3×3 mesh. rev-vdW-DF2 and vdW-DF2 each relaxed the lowest structure and its references again, with no search of its own (so a looser form may be lower in it) and with the slab scaled to its own lattice, at 510 eV (570 for vdW-DF2). The free adsorbate is in a box, at Γ with 0.01 eV of smearing. The DFT code's cutoffs are the middle of a smooth edge, and its single points have its search for lower electronic states. The slab's runs have no spin, though r²SCAN+rVV10 would lower the clean one's free energy at this smearing by 0.04 eV by making it magnetic, which is probably an artefact.", "slab": "The slab was cut from the bulk crystal, with 4 atomic layers. The lowest 2 are held at the bulk's places. Its cell has 32 Ru and 32 Al, and one adsorbate on one side, which is 1.00 per nm².", "search": "The learned potential PET-MAD with D3 and another learned potential proposed poses from 208 starts and 48 further moves. DFT took a few steps in 10 trials, and went on to relax 4. The search was for the whole molecule, and didn't look for its reactions, whose products may lie much lower. Starts were put in contact, so a barrier may lie between the gas and a structure here.", "known_errors": "Against 16 measured energies of NH₃ and small organic molecules on Cu, Ag, Au and Pt, r²SCAN+rVV10 failed our check. It missed them by 0.22 eV on average (31% of their mean), always binding too strongly, and changes between like cases by 0.22 eV (42%). The other methods' errors in the energies were 11% in rev-vdW-DF2, 34% in vdW-DF2 and 55% in RPBE (4 cases). Against the RPA on its own structures, on Cu, Ru, Mo and TiN, r²SCAN+rVV10 bound molecules more strongly by 0.42 eV on average (44%, in 38 cases), and atoms and radicals by 0.45 eV (12%, in 17). rev-vdW-DF2 did so by 21% and 13%. In 70 random cases, two searches that were at least as thorough as this one differed by over 0.05 eV in five (by up to 1.2 eV, or about 50%), and in a sixth only one of them found a minimum with the molecule whole. So a lower structure is missed in a few per cent or more. In 25 cases, 1.3 to 2 times the area moved the energy by 0.02 eV on average (1%), and 0.19 at most. On ten metallic faces two more held layers moved CO's and O's energies by 0.06 eV on average (2%), and by 0.13 at most.", "adsorption_energy_eV": {"r²SCAN+rVV10": -0.26, "rev-vdW-DF2": -0.2, "vdW-DF2": -0.15}, "agreement": "The 3 functionals agree on the sign. They span 0.11 eV, or 42% of r²SCAN+rVV10's value.", "in_r²SCAN+rVV10": {"geometry": {"about": "A bond here is a distance within 0.4 Å of the sum of two covalent radii, or 0.3 Å with H, and a partial one within about 0.7 Å.", "binding": "Its H is near enough to the surface's Ru for a long or partial bond.", "bonds_to_the_surface": {"adsorbate H (which had bonds to 1 C) to surface Ru": {"ang": [2.12], "bond_index_ICOBI": [0.05]}}, "height_of_its_lowest_C_over_the_outermost_Al_and_Ru_ang": 3.02, "its_most_changed_bonds_free_and_adsorbed_ang": {"C–H": [[1.087, 1.115], [1.087, 1.088], [1.088, 1.087], [1.088, 1.088]]}, "largest_move_in_the_slab_but_for_H_ang": {"Ru": 0.07}, "shortest_distance_to_its_periodic_images_ang": 8.87}, "parts_of_the_energy_eV": {"straining_the_slab": 0.02, "straining_the_adsorbate": 0.02, "joining_the_two_in_those_shapes": -0.3}, "rVV10's_term_within_the_whole_eV": -0.14, "bader_charges_e": {"net_on_the_adsorbate's_atoms": -0.01, "at_its_closest_bonds_before_and_after": {"adsorbate H (which had bonds to 1 C)": [0.0, -0.04], "surface Ru": [-1.84, -1.76]}}, "dipole_of_the_free_adsorbate_debye": 0.0, "work_function_clean_and_covered_eV": [4.82, 4.52], "d_band_centre_of_the_clean_site_from_the_fermi_level_eV": {"Ru": -0.92}, "vibrations": {"about": "Harmonic and unscaled. The slab is fixed. Modes against the surface are rough, and those under 100 cm⁻¹ aren't listed.", "free_per_cm": [3151, 3149, 3149, 3031, 1561, 1561, 1326, 1325, 1325], "adsorbed_per_cm": [3154, 3150, 3055, 2753, 1521, 1514, 1343, 1286, 1236, 285, 171, 107], "change_of_zero_point_energy_on_adsorption_eV": 0.01}, "structure": {"about": "In Å, from the slab's nearest atom, with z along the outward normal.", "cell_ang": [[11.907, 0.0, 0.0], [-5.954, 8.42, 0.0], [0.0, 0.0, 23.0]], "adsorbate": ["C 0.17 0.01 2.95", "H -0.08 -0.87 3.53", "H 1.22 -0.01 2.68", "H -0.06 0.92 3.51", "H -0.50 0.01 2.06"], "nearest_atoms_of_the_slab": ["Ru 0.00 0.00 0.00", "Al -1.49 2.11 -0.08", "Al -1.49 -2.10 -0.08", "Ru 3.00 0.00 -0.08", "Ru -2.99 0.00 -0.08", "Al 1.49 -2.11 -0.08", "Al 1.50 2.10 -0.08", "Al -1.47 0.00 -2.15", "Al 1.48 0.00 -2.15", "Ru 0.00 2.10 -2.16"]}}, "as_the_other_functionals_relaxed_it": {"rev-vdW-DF2": {"lattice_longer_by_percent": 0.5, "distance_from_its_H_to_Ru_ang": 2.17}, "vdW-DF2": {"lattice_longer_by_percent": 2.7, "binding": "No atom of it is within bonding distance of the surface, and it has no ordinary hydrogen bond.", "distance_from_its_H_to_Ru_ang": 2.6}}, "orbital_levels_from_the_vacuum_eV": {"about": "An empty level within 1.2 eV of the vacuum is left out.", "r²SCAN+rVV10": {"free_adsorbate": {"highest_filled": -9.78}}}, "runs_below": "They are those on the slab with its adsorbate, and any that ran out of memory. The references' had like inputs, and are left out with their warnings. The first steps were stopped after six on purpose, which the DFT code can call a failure.", "run_times": ["relaxations with a learned potential, and not DFT (69 atoms): 16 s on one shared H100.", "search for poses with the learned potential PET-MAD-S 1.6.0 and D3 (69 atoms): 631 s on 16 vCPUs (AMD EPYC).", "r²SCAN+rVV10 first steps from several poses in the DFT code, 3 runs (69 atoms): 362 to 655 s each on 8 vCPUs (AMD EPYC, Intel Xeon).", "r²SCAN+rVV10 relaxation, 3 runs (69 atoms): 65 to 226 s each on 8 vCPUs (AMD EPYC, Intel Xeon).", "r²SCAN+rVV10 forces at displaced structures, for vibrations, in the DFT code (69 atoms): 1,584 s on 8 vCPUs (Intel Xeon).", "r²SCAN+rVV10 single point, 2 runs (69 atoms): 283 to 448 s each on 8 vCPUs (Intel Xeon).", "rev-vdW-DF2 relaxation (69 atoms): 67 s on 8 vCPUs (AMD EPYC).", "rev-vdW-DF2 single point (69 atoms): 45 s on 8 vCPUs (AMD EPYC).", "vdW-DF2 relaxation (69 atoms): 236 s on 8 vCPUs (Intel Xeon).", "vdW-DF2 single point (69 atoms): 83 s on 8 vCPUs (Intel Xeon)."]}